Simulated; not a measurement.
{"material": "amorphous SiO₂/largely crystalline HfO₂ with an oxide layer of Eu, at 3.6×10¹⁴ cations/cm²", "family": "thinner and thicker dipole layers between amorphous silica and largely crystalline hafnia", "design": {"dopant": "Eu", "codopant": null, "share": 50, "cations": 4}, "added_cations_1e14_per_cm2": {"Eu": 3.63}, "method": "Learned potentials made this structure. NEP89 quenched the two films, and PET-MAD relaxed them, and then, with every mass set to 25 u, melted the middle of the stack at 5000 K, held it at 3200 K for 4.5 ps, cooled it to 1400 K in 9 ps and then to 100 K, and relaxed it. r²SCAN in VASP at 420 eV (PAW, Γ point, dipole correction) then relaxed it for up to 12 steps, towards 0.12 eV/Å. Atoms tagged 0 stayed where the potentials put them, and those tagged 2 moved as one body. A threshold shift is the vacuum step of a blank, which is the same stack with a layer of HfO₂, less this stack's. The learned potential is poor for open 4f shells, so it melted Y in place of Eu, and only the DFT relaxation tells the two apart. There Eu is trivalent, with its 4f electrons held in the core, so their levels are left out of the gap. Our DFT code has no PAW file of Eu, Gd or Yb with 4f in the core, so VASP calculated these cells. The undoped ones are our DFT code's. The blank's layer has as many cations as this one. What HSE06 adds to the blank is taken from a blank with eight. No cell was tested for whether bonds still join the silica to the hafnia.", "check_against_measurements": "At this dose the method failed its check. With La, Al and Y, mean shifts from the blank were 0.165 V off, where predicting no shift gives 0.166, though the three came out in the measured order. From the stack with no layer, which wasn't the check's zero, they were 0.05 V off. The measured values were interpolated or scaled from other doses, and the other elements and quantities are unchecked at this one. No measured shift was compared for Eu.", "limits": "There is no silicon channel, gate metal or fixed charge, and the layer was put at the interface by hand. The potentials have no explicit long-range electrostatics. PET-MAD's energies favour large dipoles more than r²SCAN's do, so it probably exaggerates differences between layers. The slab's free faces can set its gap. The melt's height is fixed by an assumed volume for each oxide, which the added thickness mostly repeats.", "note": "This is one small glass. Its step scatters from glass to glass by 0.6 to 1.2 V, depending on the layer, so only the mean of many is a prediction. A state's shares are of its weight inside VASP's PAW spheres, and another division would give other shares.", "zero_of_the_shifts": "The blank only adds HfO₂ to HfO₂, which should shift nothing, yet its vacuum step lies 0.21 ± 0.05 V from that of the stack with no layer, for an unknown cause. So the zero of these shifts is unsure by about that much, and those from the blank were mostly more negative than the measured ones.", "threshold_shift_of_all_cells_V": {"mean": -0.26, "standard_error": 0.078, "cells": 127, "mean_from_the_stack_with_no_layer": -0.049}, "r2SCAN": {"vacuum_step_hafnia_less_silica_eV": -1.681, "slab_gap_eV": 4.076, "highest_filled_state_shares": {"O": 0.94, "Si": 0.0, "Hf": 0.05, "Eu": 0.0}, "lowest_empty_state_shares": {"O": 0.15, "Si": 0.01, "Hf": 0.82, "Eu": 0.02}, "threshold_shift_V": -0.162, "largest_force_left_eV_per_angstrom": 0.089, "dopants": {"Eu": {"effective_coordination_number": 5.42, "oxygen_bond_angstrom": 2.305, "share_of_its_oxygens_on_Si": 0.65, "share_of_its_oxygens_on_Hf": 0.6}}, "Si_O_Si_bridges": 42, "oxygens_on_one_Si": 13, "O_O_bonds": 0}, "structure_from_the_learned_potentials": {"cell_angstrom": [10.5, 10.5, 28.0], "elements": "O Si O Si O O O Si Si Si Si O O O O O O O Si O O O O O O O O Si Si O O O Si Si Si Si O O O O O Si O Si Si O O Si O O O Si Si Si O O Si O O O O O O O O O O Si Si O O Si O O O Hf Hf O O O O Hf Hf O O Hf O O O Hf Hf O Hf O O O O O O Hf Hf Hf O Hf Hf O O O O O O O O O Hf Hf Hf O O O O Hf Hf O O O Hf O O Hf O Hf Hf O Hf O O O O Hf O O O O O Eu Eu Eu O O O Eu O O", "tags": "0001110010001000011100110010001011000011000011100001111111001111101111101221112211222212211111211122221112111111111222212222221111212121221222221111111111", "positions_angstrom": [[5.39, 8.342, 5.832], [2.246, 3.444, 5.916], [2.34, 6.485, 7.9], [3.612, 8.906, 10.904], [8.938, 5.642, 10.456], [6.285, 10.028, 12.736], [1.194, 2.421, 5.198], [0.856, 8.887, 6.414], [7.8, 4.622, 10.021], [4.861, 2.137, 6.53], [2.404, 6.354, 6.271], [0.125, 1.775, 7.523], [9.725, 8.87, 10.244], [1.341, 10.381, 5.977], [5.27, 7.155, 8.147], [6.27, 3.005, 6.542], [5.158, 4.375, 8.39], [3.005, 3.774, 9.895], [1.775, 0.762, 11.049], [9.788, 4.679, 15.732], [3.773, 2.955, 5.623], [7.704, 4.504, 8.426], [8.787, 9.336, 12.694], [8.752, 5.625, 17.724], [3.962, 6.274, 5.902], [1.108, 8.76, 8.012], [2.526, 7.909, 10.182], [6.443, 4.4, 7.395], [5.823, 9.786, 6.445], [7.312, 9.922, 5.856], [7.647, 10.392, 10.449], [1.628, 7.661, 5.676], [8.382, 5.75, 16.051], [8.18, 2.875, 12.326], [0.986, 2.712, 8.503], [5.941, 8.342, 9.003], [6.418, 5.698, 6.403], [5.719, 9.681, 8.074], [3.091, 10.396, 10.58], [0.164, 7.581, 12.564], [4.353, 1.982, 8.081], [0.433, 1.247, 6.02], [5.031, 0.62, 5.972], [8.786, 10.09, 6.409], [10.207, 8.91, 11.827], [5.103, 8.562, 10.352], [3.88, 8.808, 12.536], [1.553, 7.498, 8.913], [9.752, 8.802, 6.146], [9.444, 0.815, 5.557], [1.853, 4.984, 5.58], [5.596, 3.99, 11.484], [10.474, 5.198, 10.137], [5.026, 9.374, 13.555], [0.723, 10.183, 11.73], [2.146, 1.772, 12.223], [7.687, 10.391, 12.055], [5.25, 2.793, 10.468], [0.121, 3.906, 9.15], [8.699, 10.322, 8.025], [7.53, 8.147, 9.147], [6.418, 5.147, 10.707], [6.644, 3.401, 12.6], [0.414, 6.57, 9.468], [1.298, 1.616, 9.722], [2.088, 3.343, 7.514], [0.604, 4.88, 11.585], [8.482, 9.457, 9.397], [4.308, 3.217, 9.161], [8.313, 3.232, 10.751], [8.262, 1.3, 12.544], [5.295, 6.881, 6.545], [4.536, 10.465, 14.633], [7.758, 0.612, 22.798], [7.43, 9.362, 20.984], [6.75, 5.935, 18.49], [2.706, 4.189, 15.882], [3.784, 8.564, 16.934], [10.199, 0.616, 22.747], [4.902, 9.368, 20.788], [6.756, 4.057, 19.178], [2.617, 2.312, 18.593], [1.068, 4.112, 21.273], [2.507, 4.11, 22.8], [4.948, 7.616, 22.746], [8.904, 5.862, 22.373], [1.323, 0.669, 19.005], [7.758, 4.112, 22.802], [2.181, 2.362, 20.985], [10.196, 0.317, 17.362], [7.431, 9.559, 18.483], [4.096, 2.742, 15.532], [8.336, 2.602, 15.551], [9.032, 3.542, 13.519], [2.508, 0.611, 22.799], [3.738, 0.857, 17.738], [6.957, 6.827, 16.594], [6.405, 0.669, 19.189], [7.43, 2.363, 20.986], [3.653, 5.861, 22.374], [3.654, 9.36, 22.373], [6.318, 4.113, 21.275], [1.432, 2.832, 16.974], [0.032, 4.385, 17.631], [2.919, 5.756, 18.808], [2.18, 9.362, 20.985], [9.312, 2.743, 17.586], [1.163, 9.59, 16.934], [6.623, 1.962, 14.758], [1.33, 4.173, 19.224], [4.795, 6.276, 18.036], [6.825, 7.755, 19.202], [8.868, 0.501, 18.875], [7.321, 4.543, 15.639], [7.703, 2.234, 18.829], [1.067, 0.612, 21.274], [8.904, 2.362, 22.375], [10.199, 4.117, 22.744], [10.153, 2.369, 20.789], [1.722, 5.568, 17.122], [7.759, 7.612, 22.799], [1.068, 7.612, 21.271], [8.903, 9.362, 22.374], [2.508, 7.61, 22.797], [10.152, 9.371, 20.788], [10.152, 5.87, 20.788], [2.56, 9.422, 18.217], [9.258, 0.796, 15.628], [5.738, 8.165, 14.438], [4.966, 7.263, 16.141], [2.18, 5.86, 20.985], [5.233, 1.037, 16.158], [6.318, 7.612, 21.273], [6.841, 2.14, 17.083], [6.317, 0.611, 21.273], [8.976, 9.136, 17.197], [7.431, 5.861, 20.987], [10.199, 7.617, 22.744], [6.462, 9.822, 16.7], [3.653, 2.361, 22.375], [4.903, 2.367, 20.791], [4.948, 4.116, 22.746], [4.949, 0.613, 22.746], [4.902, 5.87, 20.79], [4.472, 4.492, 12.514], [2.429, 3.795, 12.006], [10.376, 5.608, 13.595], [8.046, 8.963, 15.225], [4.221, 5.558, 15.428], [8.861, 6.87, 14.948], [1.763, 4.534, 14.183], [5.554, 3.943, 14.483], [2.099, 7.611, 19.082], [3.636, 3.933, 18.077]]}, "structure_after_r2SCAN": {"cell_angstrom": [10.5, 10.5, 28.0], "elements": "O Si O Si O O O Si Si Si Si O O O O O O O Si O O O O O O O O Si Si O O O Si Si Si Si O O O O O Si O Si Si O O Si O O O Si Si Si O O Si O O O O O O O O O O Si Si O O Si O O O Hf Hf O O O O Hf Hf O O Hf O O O Hf Hf O Hf O O O O O O Hf Hf Hf O Hf Hf O O O O O O O O O Hf Hf Hf O O O O Hf Hf O O O Hf O O Hf O Hf Hf O Hf O O O O Hf O O O O O Eu Eu Eu O O O Eu O O", "tags": "0001110010001000011100110010001011000011000011100001111111001111101111101221112211222212211111211122221112111111111222212222221111212121221222221111111111", "positions_angstrom": [[5.39, 8.342, 5.832], [2.246, 3.444, 5.916], [2.34, 6.485, 7.9], [3.62, 8.952, 10.864], [8.922, 5.711, 10.405], [6.316, 10.139, 12.771], [1.194, 2.421, 5.198], [0.856, 8.887, 6.414], [7.791, 4.674, 10.01], [4.861, 2.137, 6.53], [2.404, 6.354, 6.271], [0.125, 1.775, 7.523], [9.742, 8.942, 10.221], [1.341, 10.381, 5.977], [5.27, 7.155, 8.147], [6.27, 3.005, 6.542], [5.158, 4.375, 8.39], [2.985, 3.796, 9.864], [1.848, 0.786, 11.013], [9.711, 4.999, 15.715], [3.773, 2.955, 5.623], [7.704, 4.504, 8.426], [8.823, 9.454, 12.65], [8.646, 5.953, 17.696], [3.962, 6.274, 5.902], [1.108, 8.76, 8.012], [2.53, 7.934, 10.176], [6.443, 4.4, 7.395], [5.823, 9.786, 6.445], [7.312, 9.922, 5.856], [7.639, 10.452, 10.432], [1.628, 7.661, 5.676], [8.288, 6.056, 16.023], [8.116, 2.967, 12.358], [0.986, 2.712, 8.503], [5.941, 8.342, 9.003], [6.418, 5.698, 6.403], [5.719, 9.681, 8.074], [3.113, 10.42, 10.438], [0.206, 7.693, 12.512], [4.353, 1.982, 8.081], [0.433, 1.247, 6.02], [5.031, 0.62, 5.972], [8.786, 10.09, 6.409], [10.232, 9.019, 11.792], [5.113, 8.555, 10.36], [3.859, 8.99, 12.506], [1.553, 7.498, 8.913], [9.752, 8.802, 6.146], [9.444, 0.815, 5.557], [1.853, 4.984, 5.58], [5.558, 4.081, 11.43], [10.448, 5.206, 10.117], [4.97, 9.592, 13.541], [0.77, 10.256, 11.699], [2.304, 1.739, 12.202], [7.696, 10.484, 12.033], [5.231, 2.836, 10.466], [0.121, 3.906, 9.15], [8.699, 10.322, 8.025], [7.529, 8.168, 9.177], [6.408, 5.22, 10.663], [6.577, 3.496, 12.57], [0.422, 6.575, 9.477], [1.304, 1.662, 9.738], [2.088, 3.343, 7.514], [0.517, 4.878, 11.585], [8.471, 9.488, 9.4], [4.289, 3.225, 9.147], [8.309, 3.314, 10.787], [8.243, 1.395, 12.548], [5.295, 6.881, 6.545], [4.493, 10.741, 14.567], [7.573, 0.984, 22.729], [7.245, 9.734, 20.916], [6.659, 6.29, 18.46], [2.619, 4.466, 15.893], [3.658, 8.886, 16.884], [10.014, 0.989, 22.678], [4.716, 9.741, 20.719], [6.609, 4.42, 19.131], [2.482, 2.634, 18.577], [0.882, 4.484, 21.204], [2.322, 4.483, 22.731], [4.763, 7.989, 22.678], [8.718, 6.235, 22.304], [1.161, 1.017, 18.97], [7.573, 4.484, 22.733], [1.995, 2.734, 20.916], [10.055, 0.598, 17.379], [7.289, 9.921, 18.494], [3.994, 3.018, 15.546], [8.214, 2.865, 15.564], [8.923, 3.654, 13.576], [2.323, 0.984, 22.73], [3.579, 1.168, 17.718], [6.829, 7.109, 16.56], [6.252, 1.038, 19.152], [7.245, 2.736, 20.917], [3.467, 6.234, 22.305], [3.468, 9.733, 22.304], [6.132, 4.486, 21.206], [1.304, 3.163, 16.97], [-0.078, 4.708, 17.585], [2.783, 6.107, 18.769], [1.995, 9.734, 20.916], [9.155, 3.101, 17.553], [1.03, 9.909, 16.894], [6.527, 2.189, 14.753], [1.181, 4.543, 19.186], [4.681, 6.585, 18.009], [6.64, 8.116, 19.152], [8.7, 0.883, 18.846], [7.26, 4.826, 15.604], [7.543, 2.598, 18.781], [0.882, 0.985, 21.205], [8.719, 2.735, 22.306], [10.014, 4.49, 22.675], [9.968, 2.742, 20.72], [1.624, 5.886, 17.081], [7.573, 7.984, 22.73], [0.883, 7.985, 21.202], [8.718, 9.734, 22.305], [2.322, 7.983, 22.728], [9.967, 9.744, 20.719], [9.966, 6.243, 20.719], [2.448, 9.767, 18.142], [9.126, 1.074, 15.661], [5.625, 8.399, 14.475], [4.822, 7.534, 16.148], [1.995, 6.233, 20.916], [5.122, 1.315, 16.121], [6.132, 7.985, 21.204], [6.673, 2.48, 17.056], [6.132, 0.984, 21.204], [8.843, 9.434, 17.264], [7.245, 6.234, 20.918], [10.014, 7.99, 22.675], [6.339, 10.165, 16.716], [3.468, 2.734, 22.306], [4.717, 2.74, 20.722], [4.763, 4.489, 22.677], [4.764, 0.986, 22.676], [4.716, 6.243, 20.721], [4.437, 4.674, 12.414], [2.396, 3.823, 12.021], [10.321, 5.786, 13.566], [7.929, 9.269, 15.205], [4.085, 5.855, 15.41], [8.759, 7.17, 14.923], [1.718, 4.701, 14.174], [5.462, 4.237, 14.44], [2.0, 7.964, 19.032], [3.488, 4.255, 18.082]]}, "run_times": ["melt and quench of 2 cells with the learned potential PET-MAD, 64 runs (154 atoms): 1,886 to 5,614 s each on 4 vCPUs (AMD EPYC, Intel Xeon).", "r²SCAN relaxation in VASP, 127 runs (154 atoms): 874 to 3,984 s each on 16 vCPUs (AMD EPYC, Intel Xeon).", "HSE06 single point in VASP, 4 runs (154 atoms): 1,485 to 1,872 s each on 16 vCPUs (AMD EPYC, Intel Xeon)."]}